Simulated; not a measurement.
{"conductor": "Ru (hcp)", "grain_boundary": "asymmetric 64° boundary (8 -9 1 12)/(3 2 -5 -18)", "guest": "C", "series": ["One C atom in each repeat of the asymmetric 64° boundary (8 -9 1 12)/(3 2 -5 -18) of Ru (hcp)"], "method_of_the_energies": "Plane-wave PAW DFT in our DFT code, at 0 K, without vibrations or spin–orbit coupling. The periodic cell has 288 atoms, and two boundaries about 16 Å apart, which an inversion makes alike. r²SCAN relaxed its atoms (to 0.015 eV/Å, on a coarser mesh, and without the program's test for saddles) and its third vector. The energies are single points on a mesh of 16 k-points in the whole zone, in a single layer along the normal, with a Gaussian smearing of 0.15 eV extrapolated to none, and with the search for lower electronic states on. Those in PBEsol and RPBE are on r²SCAN's structures, scaled evenly to each method's own bulk volume. The plane waves fade out smoothly around 540 eV in r²SCAN, 510 eV in PBEsol and 510 eV in RPBE. The segregation energy is the cost of moving the guest to the boundary from the perfect crystal, so a negative one favours the boundary. In the perfect crystal the guest has the lowest of 3 forms that r²SCAN relaxed, in holes that a learned potential proposed or in an atom's place. That cell is fixed, and has 144 sites and 66 k-points. Any of the host's atoms that are gained or lost count at the bulk's energy. The clean boundary has the same cutoffs and k-points.", "method_of_the_resistance": "Landauer transmission at zero bias between two semi-infinite perfect crystals, from plane-wave PAW DFT in our DFT code, in r²SCAN, PBEsol and LAK (the meta-GGA of Lebeda, Aschebrock and Kümmel), all on one structure. The junction's potential comes from a slab of 420 atoms, with about 15 Å or more of each crystal, k-points that span 38 Å or more, a Gaussian smearing of 0.1 eV and no search for lower electronic states. Each crystal's potential comes from a bulk run of its own. The plane waves fade out smoothly around 540 eV in r²SCAN, 510 eV in PBEsol and 570 eV in LAK. The conductance per area, G, is averaged over the electrons' energies at 300 K, with the atoms at rest, and is summed over 42 inequivalent k-points in r²SCAN, on a fixed mesh of 10×8. With G₁ and G₂ the perfect crystals' ballistic conductances, the specific resistance is 1/G − (1/G₁ + 1/G₂)/2, a formula that takes the arriving electrons' directions to be randomised. 1 fΩ m² is 10⁻¹⁵ Ω m². The junction is one boundary of the periodic cell, cut midway to the next on each side, and not relaxed again. The program's second, refined self-consistent run was left out.", "structure_found_by": "The clean boundary is the lowest that r²SCAN relaxed after a search on learned potentials. The learned potential PET-MAD relaxed one C atom in each of 186 of the boundary's holes, which gave 106 unlike sites that lie within 4 Å of its plane and beside a disturbed atom. This series takes that potential's three lowest, and others spread evenly over its ranks. This one was number 32 from the lowest, and r²SCAN relaxed it, with no annealing. The guests repeat with the cell.", "tests": "For three lone O and C atoms at such boundaries in Ru and Cu, finer meshes at the boundary changed the segregation energy by at most 0.025 eV (2.5%). A finer sum over k-points, with 15 Å of each crystal in place of 11, changed the added resistance by at most 3% of itself. Thicker grains weren't tested with a guest. Without one, grains about 1.7 times as thick changed the resistance by 7% in MoSi2, by 4% in Cu and by under 2% in seven other conductors. On 15 ordered grain boundaries in 11 conductors, 25 Å of each crystal in the slab changed the resistance by at most 0.5%. As a second code, SIESTA with TBtrans repeated 21 of our smaller general boundaries and faults in PBEsol, on the same structures and by the same formula. Of those, 9 had guests, and all were drawn at random. Our DFT code's whole resistance differed from SIESTA's by a median 0.9%, and by at most 19%.", "lab_check": "We found no usable measurement of what a known amount of an impurity adds to a boundary's resistance. On elemental metals' clean boundaries this method missed its lab check, as in earlier studies, since real polycrystals resisted up to several times as much. These energies haven't been compared with measurements.", "geometry": {"chosen": "At random, from the boundaries with unlike planes on the two sides that fit a small periodic cell, are turned by over 15° and lie over 10° from a symmetric one. It stands for a general boundary, but isn't a draw from a real film's.", "lower grain": {"plane": "(8 -9 1 12)", "along_x": "[-2 -5 7 -3]"}, "upper grain": {"plane": "(3 2 -5 -18)", "along_x": "[-5 -2 7 -3]"}, "disorientation_deg": 64, "that_smallest_equivalent_rotation's_axis_from_the_boundary's_normal_deg": 71, "largest_strain_of_either_grain_in_the_plane_percent": 0.09, "r²SCAN_lattice_constants_A": [2.704, 2.704, 4.262]}, "guests_per_nm2": 0.8, "segregation_energy_eV": {"r²SCAN": -0.95, "PBEsol": -0.97, "RPBE": -0.83}, "resistance": {"r²SCAN": {"specific_resistance_fOhm_m2": 0.712, "conductance_per_fOhm_m2": 0.7743, "perfect_crystal's_ballistic_conductance_per_fOhm_m2": {"lower grain": 1.69, "upper grain": 1.76}, "percent_of_channels_reflected": {"lower grain": 54.2, "upper grain": 56.1}, "percent_that_must_reflect_for_want_of_a_channel_at_the_same_wavevector_of_this_cell": {"lower grain": 2.0, "upper grain": 6.0}, "change_in_the_resistance_on_every_other_k_point_percent": 0.1}, "PBEsol": {"specific_resistance_fOhm_m2": 0.713, "conductance_per_fOhm_m2": 0.7719, "perfect_crystal's_ballistic_conductance_per_fOhm_m2": {"lower grain": 1.68, "upper grain": 1.75}, "percent_of_channels_reflected": {"lower grain": 54.1, "upper grain": 56.0}, "percent_that_must_reflect_for_want_of_a_channel_at_the_same_wavevector_of_this_cell": {"lower grain": 2.0, "upper grain": 6.0}, "change_in_the_resistance_on_every_other_k_point_percent": 0.2}, "LAK": {"specific_resistance_fOhm_m2": 0.719, "conductance_per_fOhm_m2": 0.7718, "perfect_crystal's_ballistic_conductance_per_fOhm_m2": {"lower grain": 1.7, "upper grain": 1.77}, "percent_of_channels_reflected": {"lower grain": 54.5, "upper grain": 56.4}, "percent_that_must_reflect_for_want_of_a_channel_at_the_same_wavevector_of_this_cell": {"lower grain": 2.0, "upper grain": 6.0}, "change_in_the_resistance_on_every_other_k_point_percent": -0.1}}, "its_range_across_methods_as_percent_of_their_mean": 0.9, "resistivity_that_one_such_boundary_across_a_line_every_10_nm_would_add_uOhm_cm": {"r²SCAN": 7.12, "PBEsol": 7.13, "LAK": 7.19}, "the_clean_boundary": {"r²SCAN_energy_J_m2": 2.11, "specific_resistance_fOhm_m2": {"r²SCAN": 0.692, "PBEsol": 0.692, "LAK": 0.699}}, "added_resistance": {"fOhm_m2": {"r²SCAN": 0.021, "PBEsol": 0.022, "LAK": 0.02}, "as_percent_of_the_clean": {"r²SCAN": 3.0, "PBEsol": 3.1, "LAK": 2.8}, "agreement": "Every method has the resistance rise.", "fOhm_m2_on_every_other_k_point": {"r²SCAN": 0.02, "PBEsol": 0.021, "LAK": 0.02}}, "the_boundary": {"about": "In r²SCAN, against the perfect crystal with as many atoms. An atom is disturbed if its dozen or so nearest neighbours lie, as a root mean square, over 0.26 Å from their places on either side. Those counts, the distances and the holes are of the host's atoms alone. A guest's neighbours reach to 1.25 times its shortest bond to another element, allowing for the atoms' sizes.", "guests": [{"height_over_the_boundary's_plane_A": -0.4, "neighbours_A": [["Ru", 1.94], ["Ru", 2.0], ["Ru", 2.01], ["Ru", 2.09], ["Ru", 2.13]], "Voronoi_volume_A3": 9.3, "Bader_charge_e": -0.79}], "the_guest_in_the_bulk": {"sort": "an added atom", "neighbours_A": [["Ru", 2.0], ["Ru", 2.0], ["Ru", 2.0], ["Ru", 2.0], ["Ru", 2.0], ["Ru", 2.0]], "Voronoi_volume_A3": 8.0, "Bader_charge_e": -0.9}, "farthest_that_a_host_atom_moved_A": 0.16, "with_the_guests": {"repeat's_area_A2": 124.5, "excess_volume_A3_per_A2": 0.33, "disturbed_atoms_per_nm2": 32.1, "thickness_of_their_layer_A": 5.4, "change_in_pairs_within_3.24_A_per_nm2": {"Ru–Ru": -16.9}, "shortest_distances_A": {"Ru–Ru": {"here": 2.33, "in_the_bulk": 2.64}}, "roomiest_hole's_distance_to_its_atoms_A": {"here": 2.24, "in_the_bulk": 1.89}}, "clean": {"repeat's_area_A2": 124.5, "excess_volume_A3_per_A2": 0.28, "disturbed_atoms_per_nm2": 32.9, "thickness_of_their_layer_A": 5.3, "change_in_pairs_within_3.24_A_per_nm2": {"Ru–Ru": -15.3}, "shortest_distances_A": {"Ru–Ru": {"here": 2.32, "in_the_bulk": 2.64}}, "roomiest_hole's_distance_to_its_atoms_A": {"here": 2.22, "in_the_bulk": 1.89}}}, "structure": {"repeat_in_the_plane_A": [[10.6408, 0.0, 0.0], [1.3638, 11.6981, 0.0]], "lower_crystal": {"fills_the_heights_below_A": 0.0, "vectors_A": [[-10.6408, 0.0, 0.0], [-1.3638, -11.6981, 0.0], [2.4041, -1.2175, 0.2169]], "atoms_A": [["Ru", 1.792, 7.584, -2.567], ["Ru", 1.282, 7.027, -0.036]]}, "atoms_between_A": [["Ru", 10.721, 4.665, 0.035], ["Ru", 3.679, 5.818, 0.178], ["Ru", 2.489, 3.445, 0.221], ["Ru", 6.099, 4.581, 0.382], ["Ru", 4.891, 2.226, 0.462], ["Ru", 8.491, 3.368, 0.616], ["Ru", 7.284, 1.01, 0.702], ["Ru", 0.238, 2.148, 0.826], ["Ru", 11.053, 11.498, 0.894], ["Ru", 2.669, 0.93, 1.056], ["Ru", 2.845, 10.284, 1.142], ["Ru", 6.419, 11.421, 1.273], ["Ru", 5.228, 9.062, 1.343], ["Ru", 8.839, 10.203, 1.487], ["Ru", 7.619, 7.859, 1.585], ["Ru", 11.238, 9.008, 1.691], ["Ru", 10.038, 6.641, 1.767], ["Ru", 3.012, 7.767, 1.896], ["Ru", 1.803, 5.42, 1.986], ["Ru", 4.224, 4.192, 2.117], ["Ru", 5.396, 6.549, 2.154], ["Ru", 7.786, 5.334, 2.334], ["Ru", 6.604, 2.957, 2.441], ["Ru", 10.205, 4.12, 2.543], ["Ru", 9.019, 1.743, 2.646], ["Ru", 1.993, 2.908, 2.728], ["Ru", 0.771, 0.547, 2.834], ["Ru", 4.425, 1.658, 3.043], ["Ru", 4.558, 11.028, 3.124], ["Ru", 6.95, 9.81, 3.319], ["Ru", 6.781, 0.468, 3.321], ["Ru", 10.551, 10.885, 3.448], ["Ru", 9.34, 8.577, 3.506], ["Ru", 1.135, 7.406, 3.646], ["Ru", 2.324, 9.731, 3.78], ["Ru", 4.699, 8.514, 3.88], ["Ru", 3.5, 6.197, 3.986], ["Ru", 7.129, 7.24, 4.125], ["Ru", 5.943, 4.906, 4.169], ["Ru", 9.491, 6.127, 4.25], ["Ru", 8.299, 3.735, 4.318], ["Ru", 3.65, 3.729, 4.517], ["Ru", 1.347, 4.869, 4.527], ["Ru", 10.758, 2.519, 4.548], ["Ru", 2.474, 1.23, 4.7], ["Ru", 6.134, 2.397, 5.051], ["Ru", 8.535, 1.078, 5.121], ["Ru", 4.853, 0.12, 5.25], ["Ru", 8.661, 10.487, 5.318], ["Ru", 0.254, 0.035, 5.372], ["Ru", 11.035, 9.39, 5.598], ["Ru", 6.387, 9.195, 5.718], ["Ru", 4.009, 10.395, 5.736], ["Ru", 2.917, 8.068, 5.828], ["Ru", 5.23, 6.862, 5.852], ["Ru", 11.285, 6.927, 6.033], ["Ru", 8.938, 7.952, 6.057], ["Ru", 9.979, 4.61, 6.178], ["Ru", 7.352, 5.261, 6.333], ["C", 10.386, 2.581, 6.453], ["Ru", 3.875, 2.575, 6.531], ["Ru", 3.095, 5.391, 6.569], ["Ru", 8.299, 2.83, 6.801], ["Ru", 2.156, 0.743, 7.123], ["Ru", 1.471, 3.341, 7.142], ["Ru", 6.765, 0.512, 7.157], ["Ru", 1.853, 10.351, 7.552], ["Ru", 7.018, 7.528, 7.583], ["Ru", 6.033, 3.087, 7.686], ["Ru", 6.433, 10.249, 7.888], ["Ru", 10.365, 1.193, 7.893], ["Ru", 0.858, 5.74, 8.043], ["Ru", 4.497, 8.226, 8.044], ["Ru", 5.4, 5.616, 8.129], ["Ru", 10.689, 8.452, 8.133], ["Ru", 4.473, 0.982, 8.349], ["Ru", 10.078, 10.944, 8.534], ["Ru", 9.779, 3.857, 8.612], ["Ru", 9.052, 6.381, 8.76], ["Ru", 3.646, 3.661, 8.771], ["Ru", 4.059, 10.665, 8.897], ["Ru", 7.947, 1.864, 9.13], ["Ru", 3.083, 6.219, 9.14], ["Ru", 8.364, 8.996, 9.233], ["Ru", 1.944, 1.661, 9.436], ["Ru", 7.334, 4.45, 9.481], ["Ru", 2.346, 8.731, 9.559], ["Ru", 7.693, 11.56, 9.706], ["Ru", 1.346, 4.131, 9.918], ["Ru", 1.62, 11.321, 9.993], ["Ru", 6.589, 7.004, 9.996], ["Ru", 5.568, 2.462, 10.183], ["Ru", 11.22, 6.812, 10.261], ["Ru", 5.922, 9.557, 10.357], ["Ru", 10.219, 2.171, 10.49], ["Ru", 10.564, 9.357, 10.615], ["Ru", 4.887, 5.033, 10.618], ["Ru", 3.858, 0.45, 10.798], ["Ru", 9.509, 4.817, 10.901], ["Ru", 4.228, 7.619, 10.994], ["Ru", 8.513, 0.203, 11.07], ["Ru", 8.835, 7.368, 11.267], ["Ru", 3.201, 3.023, 11.274], ["Ru", 3.516, 10.169, 11.415], ["Ru", 7.798, 2.816, 11.54], ["Ru", 2.489, 5.631, 11.676], ["Ru", 8.144, 9.931, 11.717], ["Ru", 1.462, 1.032, 11.909], ["Ru", 7.126, 5.375, 11.965], ["Ru", 1.795, 8.205, 12.088], ["Ru", 6.095, 0.816, 12.165], ["Ru", 0.759, 3.628, 12.363], ["Ru", 6.422, 7.97, 12.401], ["Ru", 11.755, 10.762, 12.531], ["Ru", 5.411, 3.401, 12.633], ["Ru", 10.715, 6.217, 12.76], ["Ru", 5.742, 10.531, 12.804], ["Ru", 9.688, 1.639, 12.979], ["Ru", 4.711, 5.991, 13.056], ["Ru", 10.036, 8.783, 13.171], ["Ru", 3.696, 1.404, 13.282], ["Ru", 9.008, 4.226, 13.418], ["Ru", 4.03, 8.548, 13.48], ["Ru", 9.34, 11.353, 13.606], ["Ru", 3.005, 3.998, 13.713], ["Ru", 8.318, 6.807, 13.84], ["Ru", 3.341, 11.122, 13.913], ["Ru", 7.293, 2.232, 14.066], ["Ru", 2.312, 6.579, 14.132], ["Ru", 7.63, 9.378, 14.266], ["Ru", 1.288, 2.004, 14.356], ["Ru", 6.599, 4.826, 14.495], ["Ru", 1.618, 9.147, 14.558], ["Ru", 5.581, 0.247, 14.704], ["Ru", 0.597, 4.595, 14.792], ["Ru", 5.911, 7.397, 14.927], ["Ru", 10.207, 0.015, 14.992], ["Ru", 4.887, 2.83, 15.149], ["Ru", 10.545, 7.17, 15.213], ["Ru", 5.228, 9.968, 15.36], ["Ru", 9.521, 2.601, 15.429], ["Ru", 4.196, 5.414, 15.588], ["Ru", 9.859, 9.733, 15.645], ["Ru", 3.166, 0.841, 15.789]], "upper_crystal": {"fills_the_heights_above_A": 15.828, "vectors_A": [[-10.6408, 0.0, 0.0], [-1.3638, -11.6981, 0.0], [-1.0267, -4.5604, 0.2167]], "atoms_A": [["Ru", 3.17, 0.85, 15.792], ["Ru", 1.974, -0.571, 13.914]]}}, "run_times": ["relaxations of the guest in the boundary's holes, on the learned potential PET-MAD (288 atoms): 1,376 s on 32 vCPUs (AMD EPYC).", "r²SCAN relaxation of the boundary with its guest, in our DFT code (288 atoms): 29 s on one H200.", "r²SCAN single points of the grains' perfect crystals, in our DFT code, 2 runs (2 atoms): 10 to 17 s each on one H200.", "r²SCAN relaxation of the clean boundary, in our DFT code (286 atoms): 11 s on one H200.", "relaxations of the guest in the perfect crystal's holes, on the learned potential PET-MAD (145 atoms): 63 s on 16 vCPUs (Intel Xeon).", "r²SCAN relaxation of the guest in the perfect crystal, in our DFT code, 3 runs (144 to 145 atoms): 190 to 307 s each on 16 vCPUs (AMD EPYC).", "r²SCAN single point of the perfect supercell, in our DFT code (144 atoms): 56 s on 16 vCPUs (AMD EPYC).", "r²SCAN single point of the guest in the perfect crystal, in our DFT code (145 atoms): 96 s on one H200.", "r²SCAN single point of the perfect supercell, in our DFT code (144 atoms): 72 s on one H200.", "PBEsol relaxation of the bulk, in our DFT code (2 atoms): 8 s on 16 vCPUs (AMD EPYC).", "PBEsol single point of the guest in the perfect crystal, in our DFT code (145 atoms): 54 s on one H200.", "PBEsol single point of the perfect supercell, in our DFT code (144 atoms): 40 s on one H200.", "RPBE relaxation of the bulk, in our DFT code (2 atoms): 9 s on 16 vCPUs (AMD EPYC).", "RPBE single point of the guest in the perfect crystal, in our DFT code (145 atoms): 67 s on one H200.", "RPBE single point of the perfect supercell, in our DFT code (144 atoms): 44 s on one H200.", "r²SCAN single point of the bicrystal with its guests, in our DFT code (288 atoms): 136 s on one H200.", "PBEsol single point of the bicrystal with its guests, in our DFT code (288 atoms): 62 s on one H200.", "PBEsol single points of the grains' perfect crystals, in our DFT code (2 atoms): 16 s on one H200.", "RPBE single point of the bicrystal with its guests, in our DFT code (288 atoms): 66 s on one H200.", "RPBE single points of the grains' perfect crystals, in our DFT code (2 atoms): 11 s on one H200.", "r²SCAN single point of the bicrystal, in our DFT code (286 atoms): 116 s on one H200.", "PBEsol single point of the bicrystal, in our DFT code (286 atoms): 81 s on one H200.", "RPBE single point of the bicrystal, in our DFT code (286 atoms): 64 s on one H200.", "r²SCAN transmission in our DFT code, 2 runs (419 to 420 atoms): 437 to 451 s each on one H200.", "PBEsol transmission in our DFT code, 2 runs (419 to 420 atoms): 388 to 400 s each on one H200.", "LAK transmission in our DFT code, 2 runs (419 to 420 atoms): 487 s each on one H200.", "r²SCAN relaxation of the boundary with its guests taken out again, in our DFT code (286 atoms): 22 s on one H200."]}